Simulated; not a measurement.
{"formula": "Mg4Rh5Zn", "space_group": "P4/mmm", "property": "relaxed structure and formation energy", "method": {"name": "r²SCAN", "program": "dft", "known_error": "On alloys and other crystals with few anions or none in our tests, it missed measured formation enthalpies by 0.05 eV per atom and volumes by 1.5% on average. Its competing phases and elements may have used any of our builds. Put on one zero, their energies agreed within 0.13 meV per atom in nine of ten, but about one magnetic run in fifty ended in another state."}, "notes": ["A learned potential took the relaxation's first steps, and DFT finished it. No distortion of lower symmetry was looked for, except any that an order of spins or orbitals brings, so the crystal may be unstable against one.", "The hull is built from a list of measured and predicted phases of these elements, in the same method. Most of those were relaxed by a learned potential and then loosely by DFT, which in a few left the potential's cell as it was.", "In our tests the cohesive energies of 22 transition metals missed by 0.4 eV per atom on average, and a compound carries its elements' errors in proportion.", "The states at the Fermi level are averaged over about 0.1 eV.", "A label such as Mg1 counts that element's sites, in the structure's order.", "The formation energy is relative to hcp Mg, fcc Rh and hcp Zn.", "Our list of phases has no other structure of this formula, so none was compared."], "values": {"formation_energy_eV_per_atom": -0.461, "energy_above_hull_meV_per_atom": 3, "cohesive_energy_eV_per_atom": 4.01, "band_gap_eV": 0.0, "states_at_fermi_level_per_eV_per_atom": 0.47, "unenhanced_sommerfeld_coefficient_mJ_per_K2_per_mol_of_atoms": 1.12, "density_g_per_cm3": 7.78, "volume_Å3_per_atom": 14.46, "magnetic_order": "none", "dimensions_of_bonding": 3, "is_polar": false, "nearest_neighbours_Å": {"Rh–Zn": 2.6, "Mg–Rh": 2.67}, "neighbours": {"Mg1": "8 Rh at 2.67 Å and 6 Mg (4 at 3.07 and 2 at 3.11 Å)", "Mg2": "8 Rh (4 at 2.67 and 4 at 2.68 Å), 1 Zn at 3.00 Å and 5 Mg (4 at 3.07 and 1 at 3.11 Å)", "Rh1": "8 Mg at 2.67 Å and 6 Rh (4 at 3.07 and 2 at 3.11 Å)", "Rh2": "8 Mg at 2.67 Å and 6 Rh (4 at 3.07, 1 at 3.11 and 1 at 3.13 Å)", "Rh3": "4 Zn at 2.60 Å, 4 Mg at 2.68 Å and 6 Rh (1 at 2.85, 4 at 3.07 and 1 at 3.13 Å)", "Zn": "8 Rh at 2.60 Å and 2 Mg at 3.00 Å"}, "shortest_distances_of_other_pairs_Å": {"Zn–Zn": 3.07}, "lowest_mixture_of_other_formulas": [{"formula": "Mg5Rh6Zn", "space_group": "Immm", "share_of_atoms": 0.9, "formation_energy_eV_per_atom": -0.464, "structure_is_from": "Alexandria"}, {"formula": "MgRh2Zn", "space_group": "P4/mmm", "share_of_atoms": 0.1, "formation_energy_eV_per_atom": -0.457, "structure_is_from": "OQMD"}], "energy_above_that_mixture_meV_per_atom": 3}, "structure": {"cell": {"a": 3.071, "c": 15.332}, "sites": [["Mg", "2g", 0, 0, 0.1015], ["Mg", "2g", 0, 0, 0.3046], ["Rh", "1c", 0.5, 0.5, 0], ["Rh", "2h", 0.5, 0.5, 0.2027], ["Rh", "2h", 0.5, 0.5, 0.4071], ["Zn", "1b", 0, 0, 0.5]], "relaxed_in": "r²SCAN", "before_relaxation": {"source": "a calculated one from the Alexandria database", "space_group": "P4/mmm", "cell": {"a": 3.109, "c": 15.424}, "sites": [["Mg", "2g", 0, 0, 0.1012], ["Mg", "2g", 0, 0, 0.3039], ["Rh", "1c", 0.5, 0.5, 0], ["Rh", "2h", 0.5, 0.5, 0.2024], ["Rh", "2h", 0.5, 0.5, 0.4064], ["Zn", "1b", 0, 0, 0.5]]}}, "notes_on_the_results": {"notes": ["The relaxed crystal is itself among the listed phases, one from Alexandria.", "No lower state came from starting with parallel spins."]}, "run_times": {"relaxation_and_ground_state": ["The learned potential PET-MAD, first guess at the structure, which DFT may not use (10 atoms): 41 s on 4 vCPUs (AMD EPYC).", "r²SCAN single point, 5 runs (10 atoms): from 9 s (256 k-points, light settings) to 15 s (676 k-points) on 4 vCPUs (AMD EPYC), summing to 61 s.", "r²SCAN relaxation, 2 runs (10 atoms): 9 s (288 k-points, 5 steps) and 10 s (676 k-points, 4 steps) on 16 vCPUs (AMD EPYC).", "r²SCAN single point with band energies (10 atoms, 324 k-points, bands at 162 k-points): 12 s on 16 vCPUs (AMD EPYC).", "Together these used 15 vCPU-minutes."]}}